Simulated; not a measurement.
{"series": "Capture at the (+3/+2) level of defects on a site of Zr in monoclinic ZrO₂", "what_changes": "the atom that is put in", "about": "These values are gathered from the members' own records, and the series may have further members that aren't given here. A pair of members is compared in the methods that have both. The methods disagree on it if two put it in opposite orders, each by more than any stated margin, and it's otherwise too close to tell if one is within that margin. Signs are counted likewise. A percentage is null where the mean size is within the margin. Agreement between methods doesn't show that they're right.", "quantities": [{"quantity": "the level above the valence band, in eV", "methods_and_checks": ["DFT, in supercells of 120 to 224 sites, with the screened hybrid HSE06, r²SCAN with 1/ε∞ of exact exchange (DD-r²SCAN), the middle-range hybrid HISS and plain r²SCAN. Each has its own band edges and its own curves, along the line between the two charges' minima. A small v is a vacancy. HSE06's levels passed their lab check, missing 55 measured ones, mostly in Si, Ge and GaN, by 0.13 eV on average (10% of the gap), while HISS's and r²SCAN's failed it. HSE06's differences within a host missed by 0.14 eV, nearly their own mean size, its only three in oxides were about 0.4 eV too shallow, and no gate oxide or silicon nitride was checked."], "members": [{"member": "Tc_Zr", "note": "Its own record has further notes.", "HSE06": 0.66, "DD-r²SCAN": 0.87, "HISS": 0.75, "r²SCAN": 0.24}, {"member": "Re_Zr", "HSE06": 1.45, "DD-r²SCAN": 1.68, "HISS": 1.65, "r²SCAN": 0.94}, {"member": "Os_Zr", "note": "Its own record has further notes.", "HSE06": 0.68, "DD-r²SCAN": 0.88, "HISS": 0.82, "r²SCAN": 0.22}, {"member": "Ir_Zr", "note": "Its own record has further notes. It's outside the gap in r²SCAN.", "HSE06": 0.29, "DD-r²SCAN": 0.69, "HISS": 0.77, "r²SCAN": -0.31}], "agreement": {"margin": 0.03, "all methods": {"on_each_member's_sign": {"agree": 3, "disagree": 1}, "on_each_pair's_order": {"agree": 4, "disagree": 0, "too_close_to_tell": 2}}, "DD-r²SCAN against HSE06": {"on_each_member's_sign": {"agree": 4, "disagree": 0}, "on_each_pair's_order": {"agree": 5, "disagree": 0, "too_close_to_tell": 1}, "mean_difference": 0.26, "mean_absolute_difference_as_percent_of_the_mean_size": 33.8, "mean_absolute_difference_in_changes_between_members_as_percent_of_their_mean_size": 17.7}, "HISS against HSE06": {"on_each_member's_sign": {"agree": 4, "disagree": 0}, "on_each_pair's_order": {"agree": 4, "disagree": 0, "too_close_to_tell": 2}, "mean_difference": 0.227, "mean_absolute_difference_as_percent_of_the_mean_size": 29.5, "mean_absolute_difference_in_changes_between_members_as_percent_of_their_mean_size": 35.1}, "r²SCAN against HSE06": {"on_each_member's_sign": {"agree": 3, "disagree": 1}, "on_each_pair's_order": {"agree": 5, "disagree": 0, "too_close_to_tell": 1}, "mean_difference": -0.498, "mean_absolute_difference_as_percent_of_the_mean_size": 64.6, "mean_absolute_difference_in_changes_between_members_as_percent_of_their_mean_size": 16.9}}}, {"quantity": "the mean of the two charges' relaxation energies, in eV", "methods_and_checks": ["DFT, in supercells of 120 to 224 sites, with the screened hybrid HSE06, r²SCAN with 1/ε∞ of exact exchange (DD-r²SCAN), the middle-range hybrid HISS and plain r²SCAN. Each has its own band edges and its own curves, along the line between the two charges' minima. A small v is a vacancy. These missed their lab check: 20 in HSE06, mostly in GaN, were too large by 0.17 eV on average (53% of their mean), as an offset and not a factor, though changes within a host were good to 28%."], "members": [{"member": "Tc_Zr", "note": "Its own record has further notes.", "HSE06": 0.89, "DD-r²SCAN": 0.9, "HISS": 0.99, "r²SCAN": 0.71}, {"member": "Re_Zr", "HSE06": 0.9, "DD-r²SCAN": 0.92, "HISS": 0.99, "r²SCAN": 0.78}, {"member": "Os_Zr", "note": "Its own record has further notes.", "HSE06": 0.87, "DD-r²SCAN": 0.88, "HISS": 0.97, "r²SCAN": 0.71}, {"member": "Ir_Zr", "note": "Its own record has further notes. HSE06's, DD-r²SCAN's and r²SCAN's rest on an extended curve.", "HSE06": 1.11, "DD-r²SCAN": 1.2, "HISS": 1.32, "r²SCAN": 0.88}], "agreement": {"margin": 0.03, "all methods": {"on_each_member's_sign": {"agree": 4, "disagree": 0}, "on_each_pair's_order": {"agree": 3, "disagree": 0, "too_close_to_tell": 3}}, "DD-r²SCAN against HSE06": {"on_each_member's_sign": {"agree": 4, "disagree": 0}, "on_each_pair's_order": {"agree": 3, "disagree": 0, "too_close_to_tell": 3}, "mean_difference": 0.0325, "mean_absolute_difference_as_percent_of_the_mean_size": 3.4, "mean_absolute_difference_in_changes_between_members_as_percent_of_their_mean_size": 34.2}, "HISS against HSE06": {"on_each_member's_sign": {"agree": 4, "disagree": 0}, "on_each_pair's_order": {"agree": 3, "disagree": 0, "too_close_to_tell": 3}, "mean_difference": 0.125, "mean_absolute_difference_as_percent_of_the_mean_size": 13.3, "mean_absolute_difference_in_changes_between_members_as_percent_of_their_mean_size": 49.3}, "r²SCAN against HSE06": {"on_each_member's_sign": {"agree": 4, "disagree": 0}, "on_each_pair's_order": {"agree": 3, "disagree": 0, "too_close_to_tell": 3}, "mean_difference": -0.173, "mean_absolute_difference_as_percent_of_the_mean_size": 18.3, "mean_absolute_difference_in_changes_between_members_as_percent_of_their_mean_size": 47.9}}}, {"quantity": "the classical barrier to capturing a hole, in eV, where the level is in the gap and the curves give one under 2.5", "methods_and_checks": ["DFT, in supercells of 120 to 224 sites, with the screened hybrid HSE06, r²SCAN with 1/ε∞ of exact exchange (DD-r²SCAN), the middle-range hybrid HISS and plain r²SCAN. Each has its own band edges and its own curves, along the line between the two charges' minima. A small v is a vacancy. These missed their lab check: half of 16 in HSE06 were 0.12 to 2.3 eV where the measured activation energy is under 0.09, so a high one doesn't show that the real capture is slow."], "members": [{"member": "Tc_Zr", "note": "Its own record has further notes.", "HSE06": 0.01, "DD-r²SCAN": 0.0, "HISS": 0.01, "r²SCAN": 0.07}, {"member": "Re_Zr", "r²SCAN": 0.01}, {"member": "Os_Zr", "note": "Its own record has further notes.", "HSE06": 0.01, "DD-r²SCAN": 0.0, "HISS": 0.0, "r²SCAN": 0.08}, {"member": "Ir_Zr", "note": "Its own record has further notes. DD-r²SCAN's rests on an extended curve.", "DD-r²SCAN": 0.05, "HISS": 0.06}]}]}